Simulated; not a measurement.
{"formula": "LaVO4", "space_group": "I4_1/amd", "property": "Raman spectrum", "method": {"name": "harmonic modes at Γ, from force constants, Born charges and Raman tensors by perturbation theory in r²SCAN, with Placzek's formula for a powder's areas at 532 nm and 300 K, off resonance", "program": "The DFT code, with our own scripts for the modes, their symmetries and their areas", "known_error": "In our tests on 40 insulators, half of 110 measured Raman lines were met within 1.4%, and nine in ten within 7%; the line of largest area was the one that is measured strongest in 8 of 10 crystals (whose spectra we took from memory), and no efficiency was set against a measured one."}, "notes": ["Strongest means of largest area. Widths aren't calculated, and a narrow line may stand taller.", "The remaining notes are on the crystal's structure and ground state.", "In our tests on thirteen oxides of pentavalent V, the gap in r²SCAN was from 13% narrower than the measured one to 30% wider, and more often wider."], "caution": "Some of these results are doubtful; see the notes after them.", "values": {"lines_allowed_by_symmetry": 12, "strongest_line_cm-1": 375, "strongest_line_percent_of_area": 26, "strongest_line_efficiency_1e-9_per_cm_per_sr": 290, "total_efficiency_1e-9_per_cm_per_sr": 1100, "lines": [{"frequency_cm-1": 121, "symmetry": "B1g", "area_percent_of_strongest": 19, "kinetic_energy_and_motion": "La 83%"}, {"frequency_cm-1": 222, "symmetry": "Eg", "area_percent_of_strongest": 48, "kinetic_energy_and_motion": "O 72%, V 21%; turns VO₄ groups"}, {"frequency_cm-1": 267, "symmetry": "B2g", "area_percent_of_strongest": 23, "kinetic_energy_and_motion": "O 100%; bends VO₄ groups"}, {"frequency_cm-1": 375, "symmetry": "A1g", "area_percent_of_strongest": 100, "kinetic_energy_and_motion": "O 100%; bends VO₄ groups"}, {"frequency_cm-1": 462, "symmetry": "B1g", "area_percent_of_strongest": 23, "kinetic_energy_and_motion": "O 78%, V 22%; bends VO₄ groups"}, {"frequency_cm-1": 794, "symmetry": "B1g", "area_percent_of_strongest": 58, "kinetic_energy_and_motion": "O 63%, V 37%; stretches V–O antisymmetrically"}, {"frequency_cm-1": 807, "symmetry": "Eg", "area_percent_of_strongest": 18, "kinetic_energy_and_motion": "O 67%, V 33%; stretches V–O antisymmetrically"}, {"frequency_cm-1": 883, "symmetry": "A1g", "area_percent_of_strongest": 99, "kinetic_energy_and_motion": "O 100%; stretches V–O symmetrically"}], "other_lines_cm-1": [112, 149, 228, 368], "optical_modes_by_where_symmetry_allows_them": {"Raman": "2A1g + 4B1g + B2g + 5Eg", "infrared": "3A2u + 4Eu", "neither Raman nor infrared": "A1u + A2g + B1u + 2B2u"}, "mean_electronic_permittivity": 3.91}, "structure": {"origin_choice": 2, "cell": {"a": 7.468, "c": 6.542}, "sites": [["La", "4a", 0, 0.75, 0.125], ["V", "4b", 0, 0.25, 0.375], ["O", "16h", 0, 0.0731, 0.2087]], "relaxed_in": "r²SCAN", "starting_structure": "a calculated one from the Materials Project"}, "ground_state": {"method": "r²SCAN", "program": "dft", "energy_above_hull_meV_per_atom": 0, "magnetic_order": "none"}, "notes_on_the_results": {"notes": ["Of the 12 lines, 8 are described in full. What is described has about 99% of the area, and takes in the 8 strongest.", "The line at 883 cm⁻¹ is 99% as strong as the strongest, so a small error could make them change places.", "A separate calculation of its harmonic spectrum, by frozen waves, found no imaginary mode at its own wavevectors."]}, "run_times": {"this_property": ["r²SCAN DFPT Γ-point phonons, permittivity and Born charges with their ground state (12 atoms, 45 k-points): 58 s on 16 vCPUs (AMD EPYC).", "r²SCAN DFPT Raman tensors and χ⁽²⁾ with their ground state (12 atoms, 3×3×3 k-mesh, 4×4×4 k-mesh for the field's response in a reduced basis): 4.5 min on 16 vCPUs (Intel Xeon).", "Together these used 88 vCPU-minutes."]}}